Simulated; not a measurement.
{"material": "A free film of antipolar orthorhombic (Pbca) Hf0.5Zr0.5O2 with (211) faces, 5 layers of cations thick, at its crystal's own lattice, with 3 × (HF taken up) on each face of the cell", "series": ["A free film of antipolar orthorhombic (Pbca) Hf0.5Zr0.5O2 with (211) faces, 5 layers of cations thick, at its crystal's own lattice, with both faces ended alike. What changes is the ending.", "A free film of a compound in the phase antipolar orthorhombic (Pbca) with (211) faces, 5 layers of cations thick, at its crystal's own lattice, with 3 × (HF taken up) on each face of the cell. What changes is the compound."], "method": "Plane-wave PAW DFT in VASP 6.6.1, with static nuclei and a 600 eV cutoff, on a neutral periodic film of Zr20Hf20O80F6H6 with 14 Å of vacuum and a dipole correction. It was cut from the crystal's r²SCAN+rVV10 structure (indexed on a cell of 10.023, 5.238 and 5.063 Å at 90.0°, 90.0° and 90.0°), with a face of 7.286 × 12.391 Å at 88.9°. Hf and Zr fill alternate planes, which cross the film. Energies are on a 1×1 k-mesh that is shifted off Γ. Levels are on a 2×2 one with Γ, which can miss a band's edge, and so are HSE06's energies, as differences from r²SCAN+rVV10's. One-shot HSE06 is HSE06's energy and levels on r²SCAN+rVV10's orbitals, without self-consistency. There is no vibrational energy, substrate or electrode. The learned potential PET-MAD, with an electrostatic term of ours, relaxed 1466 arrangements of a face on 1 cut of the crystal, with the inside held, and then 48 whole films. It also relaxed 2 starts made from the forms that like films take at another thickness or strain, in a smaller cell or in a like compound, or from its own with Hf and Zr exchanged. With steps from PET-MAD, r²SCAN+rVV10 relaxed 6 structures, and this is the lowest that keeps the phase. The others ended +0.03, +0.03, +0.04, +0.04 and +0.08 eV from it. No larger cell was searched, and no other phase unless this film or a like one fell into it. Every atom was free, with no symmetry. The other functionals' values are single points on that structure and on its crystal's. By our own marks, a film keeps its phase if at most a twentieth of its middle layers' bonds break, as few are new, and as vectors they lie within 0.35 Å of the crystal's on average. A bond that moves by over 1.2 Å counts as broken.", "known_errors": ["We have no measured energy for this sort of ending.", "The crystals' ionisation energies in HSE06, one-shot or self-consistent, against 9 from photoemission on oxides and GaN: 7% off on average (our mark is 10%), and 3 are too large in size; the changes between them are 71% off (mark 50%), and 24 of 27 go the right way. This missed our marks.", "A search with twice the effort, from another seed, found a lower form, by over 0.02 J/m², in 3 of 34 films with an ending or moved ions that keep their phase. The largest gain was 0.09 J/m², or 8% of their mean surface energy.", "The records give the forms so found, but a film with no such start may have missed as much.", "With hydrogen on the faces, the levels depend on which of several nearly tied arrangements is lowest. In 33 of our first 94 watered films with several forms, those within 0.1 eV of each other differed by over 0.5 eV in the vacuum's step, and by up to 1.9 eV, or 30% of an ionisation energy.", "In PBEsol, Quantum ESPRESSO's energies for each area differ from VASP's by 1.1% on average, in 82 of our bare films.", "On average over the 306 of our bare Hf0.5Zr0.5O2 films that had both, one-shot HSE06 differs from self-consistent HSE06 by 0.2% in the energy for each area, +0.05 eV (+0.6%) in the ionisation energy and +0.13 eV (+2.4%) in the gap."], "thickness_at_the_crystal's_density_nm": 1.47, "r²SCAN+rVV10_phase": "Of the 106 bonds that its middle has as cut, it has broken 0, and it has made 0 new. As vectors they lie 0.03 Å from the crystal's. The coordination there is 6.9. So it keeps its phase.", "energies": {"about": "The film's energy over that of its crystal and the gases, for the area of its two faces, so it's their mean. The cell takes up 6 HF, as free molecules at 0 K.", "surface_energy_J_per_m2": {"r²SCAN+rVV10": 0.408, "r²SCAN": 0.224, "PBEsol": 0.228, "LDA": 0.271, "one-shot HSE06": 0.214, "spread_as_percent_of_the_main_value": 48}, "the_compound's_usual_phase": "monoclinic (P2₁/c)", "the_film's_energy_over_that_phase's_crystal_and_the_gases_meV_per_cation": {"r²SCAN+rVV10": 136.4, "r²SCAN": 104.1, "PBEsol": 105.2, "LDA": 103.2, "one-shot HSE06": 115.1}, "its_own_crystal's_part_of_that_meV_per_cation": {"r²SCAN+rVV10": 21.6, "r²SCAN": 40.9, "PBEsol": 40.9, "LDA": 26.8, "one-shot HSE06": 54.8}, "coverage": "3.32 × (HF taken up) per nm²", "energy_of_the_change_from_the_bare_film_eV": {"for": "each (HF taken up)", "r²SCAN+rVV10": -2.159, "r²SCAN": -2.032, "PBEsol": -1.906, "LDA": -2.287, "one-shot HSE06": -1.836, "methods_agree_on_the_sign": "yes"}}, "r²SCAN+rVV10_stress": {"about": "The film's stress beyond its crystal's, as the mean of its two faces. It's positive where a face would shrink, and x is along the cell's first axis.", "surface_stress_N_per_m": {"xx": 2.57, "yy": 2.55, "xy": -0.1}}, "levels_eV": {"the_top's_vacuum_over_the_bottom's": {"r²SCAN+rVV10": 0.69, "r²SCAN": 0.69, "PBEsol": 0.66, "LDA": 0.66}, "about_the_edges": "Against the vacuum beside each face. The film's own edges are its last filled and first empty levels, wherever in the film they lie. The crystal's edges are those of the bulk, placed by the mean potential at the middle layers' cations, so they leave out surface states and confinement.", "the_film's_own_edges": {"r²SCAN+rVV10": {"top": {"ionisation_energy": 7.85, "electron_affinity": 3.4}, "bottom": {"ionisation_energy": 7.16, "electron_affinity": 2.71}, "gap": 4.46}, "one-shot HSE06": {"top": {"ionisation_energy": 8.64, "electron_affinity": 2.93}, "bottom": {"ionisation_energy": 7.95, "electron_affinity": 2.24}, "gap": 5.71}}, "the_crystal's_edges": {"r²SCAN+rVV10": {"top": {"ionisation_energy": 7.93, "electron_affinity": 3.45}, "bottom": {"ionisation_energy": 7.24, "electron_affinity": 2.76}, "gap": 4.48}, "one-shot HSE06": {"top": {"ionisation_energy": 8.68, "electron_affinity": 2.98}, "bottom": {"ionisation_energy": 7.99, "electron_affinity": 2.29}, "gap": 5.7}}, "change_in_the_crystal's_ionisation_energy_from_the_bare_film_as_the_faces'_mean": {"r²SCAN+rVV10": 0.09, "one-shot HSE06": 0.08, "methods_agree_on_the_sign": "yes"}}, "r²SCAN+rVV10_structure": {"about": "Coordinations are Hoppe's effective ones, with their weighted bond lengths. An anion's charge is Bader's, with its hydrogens'. A face's anions are those down to 1.2 Å under its outer layer of cations.", "space_group_within_0.05_A": "P1", "its_cut_leaves_two_like_faces": true, "the_crystal": {"coordination": 6.9, "bond_A": 2.141, "bader_charge_e": 2.67, "anions": ["8 O on 3 cations at 2.11 Å, -1.33 e", "8 O on 4 cations at 2.18 Å, -1.34 e"]}, "layers_of_cations_from_the_top": {"coordination": [6.3, 6.8, 6.9, 6.8, 6.4], "bond_A": [2.126, 2.14, 2.141, 2.143, 2.136], "bader_charge_e": [2.68, 2.67, 2.67, 2.67, 2.68]}, "spacings_between_them_A": [2.959, 2.948, 2.945, 2.951], "their_changes_from_the_crystal's_percent": [0.5, 0.1, 0.0, 0.2], "each_face's_anions_and_any_foreign_ones_inside": {"top": ["3 F on 1 cation at 1.99 Å, -0.74 e", "8 O on 3 cations at 2.14 Å, -1.32 e", "4 O on 4 cations at 2.17 Å, -1.34 e", "3 OH on 2 cations at 2.15 Å, -0.67 e"], "bottom": ["1 F on 1 cation at 2.01 Å, -0.76 e", "2 F on 2 cations at 2.19 Å, -0.78 e", "8 O on 3 cations at 2.14 Å, -1.31 e", "4 O on 4 cations at 2.18 Å, -1.34 e", "3 OH on 2 cations at 2.19 Å, -0.68 e"]}, "cell_A": [[7.286, 0.0, 0.0], [0.248, 12.388, 0.0], [0.0, 0.0, 30.0]], "fractional_positions": {"F": "0.4892 0.8866 0.7659; 0.1156 0.1150 0.7608; 0.2961 0.5384 0.7512; 0.4978 0.2828 0.2766; 0.1949 0.1419 0.2581; 0.6668 0.8629 0.2414", "H": "0.4948 0.0315 0.7625; 0.9610 0.0264 0.7526; 0.5226 0.5199 0.7509; 0.4140 0.8020 0.2503; 0.6970 0.7292 0.2465; 0.9127 0.2795 0.2341", "O": "0.4957 0.0916 0.7414; 0.8724 0.9865 0.7341; 0.6275 0.4909 0.7338; 0.7436 0.2650 0.7274; 0.2111 0.7545 0.7238; 0.7497 0.7667 0.7208; 0.2415 0.2946 0.7197; 0.2330 0.9527 0.7038; 0.9830 0.5040 0.7023; 0.4864 0.6705 0.6814; 0.9827 0.1646 0.6785; 0.4799 0.1972 0.6706; 0.6196 0.9550 0.6697; 0.9812 0.6940 0.6677; 0.3646 0.4593 0.6647; 0.7303 0.3711 0.6572; 0.9792 0.9095 0.6413; 0.0947 0.3246 0.6329; 0.3564 0.8205 0.6328; 0.2366 0.0877 0.6313; 0.7182 0.5831 0.6286; 0.7338 0.1143 0.6237; 0.2241 0.6098 0.6195; 0.7228 0.7787 0.6070; 0.4726 0.3302 0.5926; 0.9785 0.4998 0.5818; 0.4718 0.9946 0.5799; 0.4777 0.5287 0.5724; 0.9639 0.0251 0.5721; 0.8455 0.2845 0.5679; 0.0972 0.7888 0.5669; 0.2189 0.1915 0.5598; 0.4647 0.7447 0.5435; 0.5936 0.1479 0.5342; 0.8375 0.6470 0.5342; 0.7241 0.9126 0.5328; 0.2106 0.4094 0.5312; 0.2238 0.9431 0.5240; 0.7139 0.4373 0.5207; 0.2106 0.6079 0.5102; 0.9636 0.1575 0.4940; 0.4678 0.3253 0.4843; 0.9592 0.8216 0.4806; 0.9688 0.3551 0.4747; 0.4547 0.8533 0.4720; 0.3363 0.1131 0.4699; 0.5793 0.6171 0.4694; 0.7091 0.0174 0.4605; 0.9546 0.5739 0.4466; 0.3247 0.4743 0.4380; 0.0764 0.9768 0.4354; 0.7011 0.2339 0.4331; 0.2146 0.7419 0.4331; 0.7117 0.7689 0.4254; 0.2006 0.2646 0.4230; 0.7001 0.4342 0.4160; 0.4488 0.9853 0.3959; 0.9525 0.1540 0.3828; 0.4505 0.6458 0.3821; 0.4543 0.1817 0.3758; 0.9407 0.6782 0.3751; 0.0672 0.4499 0.3721; 0.8168 0.9387 0.3702; 0.1948 0.8466 0.3620; 0.4397 0.4046 0.3518; 0.7881 0.3063 0.3434; 0.1887 0.0625 0.3375; 0.7049 0.5600 0.3361; 0.5739 0.7986 0.3356; 0.2022 0.6029 0.3255; 0.6850 0.0960 0.3213; 0.1684 0.2703 0.3195; 0.9478 0.8028 0.2961; 0.4346 0.9816 0.2875; 0.9550 0.4790 0.2831; 0.9498 0.0048 0.2819; 0.4442 0.4965 0.2781; 0.3220 0.7689 0.2692; 0.6922 0.6620 0.2636; 0.8455 0.2690 0.2613", "Zr": "0.4625 0.8390 0.7040; 0.9745 0.3362 0.6980; 0.7206 0.1055 0.6960; 0.2169 0.6045 0.6930; 0.4610 0.1665 0.5991; 0.9577 0.6704 0.5974; 0.2106 0.9302 0.5969; 0.7090 0.4294 0.5944; 0.4459 0.4959 0.5014; 0.9483 0.9943 0.5012; 0.6947 0.7591 0.4973; 0.1993 0.2566 0.4973; 0.9336 0.3233 0.4028; 0.1874 0.5864 0.4008; 0.4438 0.8221 0.4003; 0.6881 0.0822 0.3975; 0.9254 0.6433 0.3074; 0.4055 0.1415 0.3071; 0.1739 0.9100 0.3012; 0.6909 0.4087 0.2986", "Hf": "0.2532 0.1167 0.7035; 0.9959 0.8493 0.7028; 0.5052 0.3486 0.7020; 0.7520 0.6151 0.6955; 0.9961 0.1779 0.6062; 0.4884 0.6834 0.6061; 0.7395 0.9425 0.6039; 0.2460 0.4419 0.6016; 0.9813 0.5070 0.5081; 0.4858 0.0058 0.5073; 0.2316 0.7717 0.5034; 0.7348 0.2683 0.5033; 0.4715 0.3331 0.4107; 0.9704 0.8350 0.4087; 0.7181 0.5953 0.4073; 0.2192 0.0968 0.4061; 0.2157 0.4277 0.3114; 0.4678 0.6512 0.3099; 0.9577 0.1611 0.3092; 0.7111 0.9245 0.3025"}}, "run_times": ["a crystal's r²SCAN+rVV10 relaxation in VASP, with steps from PET-MAD, 2 runs (12 to 24 atoms): 255 to 776 s each on 16 vCPUs (AMD EPYC).", "a search of the faces with the learned potential PET-MAD, 5 runs (120 to 132 atoms): 695 to 2,679 s each on 16 vCPUs (AMD EPYC, Intel Xeon).", "a film's r²SCAN+rVV10 relaxation in VASP, with steps from PET-MAD, 8 runs (120 to 132 atoms): 903 to 2,314 s each on 32 vCPUs (AMD EPYC, Intel Xeon).", "relaxations with the learned potential PET-MAD, 4 runs (120 to 132 atoms): 53 to 111 s each on 8 vCPUs (AMD EPYC, Intel Xeon).", "a film's single points in VASP, in r²SCAN+rVV10, r²SCAN, PBEsol and the LDA, with Bader's charges by critic2, 2 runs (120 to 132 atoms): 1,688 to 3,007 s each on 32 vCPUs (AMD EPYC).", "a film's one-shot HSE06 single point in VASP, after one in r²SCAN+rVV10, 2 runs (120 to 132 atoms): 4,429 to 6,733 s each on 32 vCPUs (AMD EPYC).", "a crystal's single points in VASP, in r²SCAN+rVV10, r²SCAN, PBEsol and the LDA, with Bader's charges by critic2 (24 atoms): 374 s on 8 vCPUs (AMD EPYC).", "a crystal's one-shot HSE06 single point in VASP, after one in r²SCAN+rVV10, 2 runs (24 atoms): 281 to 952 s each on 16 vCPUs (AMD EPYC, Intel Xeon).", "a crystal's single points in VASP, in r²SCAN+rVV10, r²SCAN, PBEsol and the LDA, with Bader's charges by critic2, 2 runs (12 to 24 atoms): 322 to 505 s each on 16 vCPUs (AMD EPYC).", "a crystal's one-shot HSE06 single point in VASP, after one in r²SCAN+rVV10 (12 atoms): 210 s on 8 vCPUs (AMD EPYC).", "a molecule's r²SCAN+rVV10 relaxation in VASP, and its single points in the other functionals (2 atoms): 496 s on 16 vCPUs (AMD EPYC)."]}